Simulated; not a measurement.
{"formula": "FeSi64", "space_group": "P-43m", "property": "surface energy and band edges", "of": {"face": "(1 1 0)", "terminations": ["16 Si, with 16 Si at 1.92 Å and FeSi16 at 3.85 Å beneath it as cut", "16 Si, with FeSi16 at 1.93 Å beneath it as cut"]}, "method": {"name": "r²SCAN on a slab, with HSE06 for the band edges that are marked so", "program": "dft", "known_error": "Magnets with a gap are untested, and on ten faces of other crystals ionisation energies were on average 0.8 eV too low in r²SCAN and 0.4 eV off in HSE06, and up to 1.7 and 1.1 too low."}, "notes": ["The slab was started in the crystal's magnetic order, and no other was tried at the face.", "The band edges given are the crystal's own.", "Broken Si–Si bonds may be left dangling, and a face that rebonds can have a far lower energy and other band edges.", "The surface stress is rough: in our test on one face of a metal, it went from 0.8 to 1.9 N/m with the mesh and the thickness.", "The moments are sizes, for each element's outermost atoms, however deep those lie. Each is within a sphere whose radius is about 0.4 of its atom's shortest bond, so a change in that bond at the face changes the value by that alone.", "The cut breaks 9.5 Si–Si (2.35 to 2.36 Å) bonds per nm², for the two new faces together.", "The slab's two sides differ, so its energy and stress are their means, and any pair of numbers is in the order of the terminations.", "The slab's atoms weren't shaken in DFT, so any distortion that orders the orbitals at the face may have been missed. In our tests with a U on six faces whose ions have a choice of orbitals, shaking lowered two surface energies, by 12 and 23%.", "The slab is bare and stoichiometric. A learned potential (PET-OMat) chose its cut and starting positions, from which r²SCAN relaxed it, with its middle held. A reconstruction may have been missed.", "The remaining notes are on the crystal's structure and ground state.", "r²SCAN puts the magnetic metals Cr, Fe and Co too low in energy beside many of their compounds, so one that has been made can seem unstable, most of all where that element is among its competing phases.", "In an intermetallic compound, boride, carbide or silicide of a transition metal, the gap in r²SCAN can be too wide as well as too narrow.", "r²SCAN can choose the wrong magnetic order, or give one to a crystal that really has none."], "caution": "Some of these results are doubtful; see the notes after them.", "structure": {"cell": {"a": 10.889}, "sites": [["Fe", "1a", 0, 0, 0], ["Si", "4e", 0.1267, 0.1267, 0.1267], ["Si", "4e", 0.2511, 0.2511, 0.2511], ["Si", "4e", 0.6249, 0.6249, 0.6249], ["Si", "4e", 0.7498, 0.7498, 0.7498], ["Si", "6f", 0.2505, 0, 0], ["Si", "6g", 0.25, 0.5, 0.5], ["Si", "12h", 0.2496, 0.5, 0], ["Si", "12i", 0.1252, 0.1252, 0.6255], ["Si", "12i", 0.3752, 0.3752, 0.1245]], "relaxed_in": "r²SCAN", "starting_structure": "a calculated one from the Open Quantum Materials Database", "slab": {"atoms": 260, "thickness_A": 30.8, "surface_cell": {"a": 10.89, "b": 15.4, "gamma": 90.0}}}, "values": {"mean_surface_energy_J_per_m2": 1.69, "ionisation_energy_eV": [5.03, 5.05], "electron_affinity_eV": [4.54, 4.56], "ionisation_energy_hse06_eV": [5.22, 5.27], "electron_affinity_hse06_eV": [4.4, 4.44], "work_function_eV": [4.87, 4.88], "mean_tensile_surface_stress_averaged_over_directions_N_per_m": 0.4, "outer_atoms_move_out_from_slab_middle_A": [{"Si": {"least": -0.55, "greatest": 0.34}}, {"Si": {"least": -0.5, "greatest": 0.33}}], "moment_within_spheres_of_topmost_atoms_μB": [{"Fe": 2.08}, {"Fe": 2.39}], "their_moment_within_spheres_in_the_crystal_μB": [{"Fe": 1.97}, {"Fe": 1.97}]}, "ground_state": {"method": "r²SCAN", "program": "dft", "energy_above_hull_meV_per_atom": 37, "magnetic_order": "antiferromagnetic"}, "notes_on_the_results": {"notes": ["Those differ slightly, which adds to the error of any difference between the runs, and can by itself fail a check.", "The slab has no gap. That may be because its faces have states of their own or charge passes between them, but also because its d or f electrons have filled other orbitals than in the crystal, so all its values are doubtful.", "HSE06 was run on a mesh that is coarse for a slab with no gap, so its band edges are less sure.", "Another cut of this face gives 1.63 J/m², as the mean of its two sides."]}, "run_times": {"this_property": ["The learned potential PET-OMat, first guess at the structure, which DFT may not use (130 atoms): 9 s on 4 vCPUs (AMD EPYC).", "The learned potential PET-OMat, screening and relaxations of candidate slabs, 4 runs: from 12 s (at most 96 atoms) to 3.8 min (at most 200 atoms, 2 faces) on 16 vCPUs (AMD EPYC), summing to 6.2 min.", "r²SCAN single point, 16 runs (spin-polarised): from 69 s (130 atoms, 16 k-points) to 12 min (130 atoms, 20 k-points, cell with vacuum) on 16 vCPUs (AMD EPYC), summing to 1.7 h.", "r²SCAN single point, 6 runs (260 atoms, spin-polarised, cell with vacuum): from 10 min (16 k-points) to 25 min (20 k-points) on 32 vCPUs, summing to 1.8 h.", "r²SCAN relaxation in a fixed cell, 8 runs (130 atoms, spin-polarised, cell with vacuum): from 3.6 min (4 k-points, 9 steps) to 9.7 min (4 k-points, 13 steps) on 16 vCPUs (AMD EPYC), summing to 49 min.", "r²SCAN relaxation in a fixed cell, 4 runs (260 atoms, spin-polarised, cell with vacuum): from 10 min (9 k-points, 9 steps) to 26 min (9 k-points, 13 steps) on 32 vCPUs (AMD EPYC), summing to 68 min.", "HSE06 single point with band energies (130 atoms, 2 k-points, bands at 3 k-points, spin-polarised): 3.8 min on 32 vCPUs (AMD EPYC).", "HSE06 single point (130 atoms, 2 k-points, spin-polarised): 53 min on 32 vCPUs (AMD EPYC).", "r²SCAN single point with band energies, 2 runs (130 atoms, bands at 1 k-point, spin-polarised): 29 s (4 k-points) and 45 s (8 k-points) on 16 vCPUs (AMD EPYC).", "r²SCAN single point with band energies (260 atoms, 16 k-points, bands at 12 k-points, spin-polarised, cell with vacuum): 34 min on 32 vCPUs (Intel Xeon).", "HSE06 single point, 3 runs (130 atoms, 4 k-points, spin-polarised, cell with vacuum): 10 to 26 min each on 32 vCPUs, summing to 49 min.", "HSE06 single point (130 atoms, 4 k-points, spin-polarised, cell with vacuum): 27 min on 16 vCPUs (AMD EPYC).", "Together these used 215 vCPU-hours.", "These runs were for 4 cuts of its faces together."]}}